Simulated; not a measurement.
{"formula": "LaPdO3", "space_group": "R-3c", "property": "a calculation that gave no result", "of": {"calculation": "magnetocrystalline anisotropy", "settings": {"functional": "r2SCAN", "self-consistent": false}}, "method": {"name": "magnetocrystalline anisotropy, for the crystal as relaxed in r²SCAN", "program": "dft"}, "notes": ["The remaining notes are on the crystal's structure and ground state.", "Without a U, r²SCAN can turn an insulating oxide or halide with moments into a metal.", "r²SCAN can give a metal moments that are too large, or that the real one lacks, and can choose the wrong order."], "caution": "The crystal's structure or ground state is in some doubt; see the notes after the results.", "structure": {"cell": {"a": 5.794, "c": 13.262}, "sites": [["La", "6a", 0, 0, 0.25], ["Pd", "6b", 0, 0, 0], ["O", "18e", 0.4116, 0, 0.25]], "relaxed_in": "r²SCAN", "starting_structure": "a calculated one from the Alexandria database"}, "ground_state": {"method": "r²SCAN", "program": "dft", "energy_above_hull_meV_per_atom": 62, "magnetic_order": "ferromagnetic", "kind_of_order_is_decided_in_this_method": false}, "notes_on_the_results": {"notes": ["The anisotropy is not settled, since the spins' response to spin–orbit coupling could not be solved.", "The remaining notes are on the crystal's structure and ground state.", "Another structure of this formula, a measured one (COD 4123966) in space group Pnma, lies 20 meV per atom below the crystal.", "The magnetic order is undecided, since the lowest states are too close to rank with confidence."]}, "run_times": {"this_calculation": ["r²SCAN single point with force-theorem magnetic anisotropy, stopped by an error (10 atoms, 7×7×7 k-mesh, spin-polarised): 19 s on 16 vCPUs (Intel Xeon)."]}}